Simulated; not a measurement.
{"material": "amorphous Hf₀.₈La₀.₂O₁.₃₈N₀.₃₅ on 4H-SiC", "family": "amorphous insulators on GaN and silicon carbide", "design": {"channel": "4H-SiC", "host": "Hf", "guest": "La", "share": 0.2, "nitrogen": 0.2}, "what": "one periodic stack of amorphous Hf₀.₈La₀.₂O₁.₃₈N₀.₃₅ and 4H-SiC(0001), with two interfaces", "formula": "Hf28La7C120H24N15O56Si120", "method": "Quenched from the melt with the learned potential PET-MAD, and partly relaxed in r²SCAN with the channel's inner planes held. The barriers use this stack's line-up, HSE06 edges for the channel, and dielectric-dependent PBE0 edges for the vibrating glass. The channel is two mirrored halves, whose backs are capped with hydrogen and face each other across a gap.", "check_against_measurements": {"summary": "Barriers for holes were compared with 18 photoemission values from three groups, mostly of simple oxides on GaN. A change of insulator within one group's values was 0.63 eV off, against 1.03 eV for predicting no change, but among the metal oxides alone it was hardly better than predicting no change. Barriers for electrons failed the same check (1.6 eV off, no better than no change), and oxynitrides, the interface's own dipole and the other properties are unchecked.", "properties": {"barrier for holes": {"bar": "missed, with an error in a change of 0.63 eV, where 0.5 was allowed and predicting no change gives 1.03", "least_change_taken_as_resolved": "0.65 eV"}}, "failed": {"barrier for electrons": "an error in a change of 1.63 eV, against a bar of 0.50 and 1.60 for predicting no change"}}, "known_limit": "Against 12 measured cases on GaN and SiC, ten of this method's conduction edges were within about 0.8 eV, as often high as low. MgO's was about 3 eV too low, and that of an oxide of Al and Ti 1.5 eV too high. So a change in the barrier for electrons between insulators was no better than predicting none.", "caveats": ["By our own rule, a cell is partly crystallised if its cations' strongest Bragg peak is over half a perfect crystal's. Glassy ones have 0.15 to 0.4 of it, and some lie between.", "The hybrid's gaps of these glasses can miss those of real films by about 2 eV either way. Silica's is 9.9 eV against a measured 8.9 (Afanas'ev and Stesmans, 2000), and MgO's barriers on GaN are 2.3 eV for holes and 0.1 for electrons, against a measured 1.2 and 2.8 (Supardan and colleagues, 2019)."], "against_photoemission": "This very pair wasn't compared. In the check's HfO₂ on 4H-SiC, the insulator's conduction edge over the channel's valence edge is 0.23 eV above one group's measured value, and the barrier for holes is 0.57 eV above one group's measured value. Nitrogen moves the valence edge, and this design may miss by another amount.", "quench_ps": 13.8, "partly_crystallised": false, "strongest_bragg_peak_of_the_cations": 0.391, "barriers_ev": {"electrons": 0.38, "holes": 1.136}, "r2scan_gap_at_one_k_point_ev": 1.491, "largest_force_left_ev_angstrom": 0.07, "structure_from_learned_potential": {"lattice_angstrom": [[9.228, 5.328, 0.0], [-9.228, 5.328, 0.0], [0.0, 0.0, 44.678]], "sites_fractional": [["Si", 0.9995, 0.499, 0.6126], ["Si", 0.1663, 0.8316, 0.6151], ["Si", 0.0037, 0.0037, 0.6127], ["Si", 0.1736, 0.3389, 0.6148], ["Si", 0.3365, 0.6692, 0.6113], ["Si", 0.3351, 0.168, 0.6154], ["Si", 0.5048, 0.5051, 0.6157], ["Si", 0.6697, 0.833, 0.6137], ["Si", 0.4988, 0.9968, 0.6145], ["Si", 0.6672, 0.3365, 0.6148], ["Si", 0.8322, 0.6666, 0.6127], ["Si", 0.8353, 0.1679, 0.6056], ["C", 0.1667, 0.6665, 0.5991], ["C", 0.334, 0.0011, 0.6004], ["C", 0.1711, 0.171, 0.6001], ["C", 0.3376, 0.502, 0.5994], ["C", 0.5048, 0.8362, 0.599], ["C", 0.5004, 0.3349, 0.6007], ["C", 0.6672, 0.6675, 0.5989], ["C", 0.8347, 0.0006, 0.5991], ["C", 0.6667, 0.1678, 0.6008], ["C", 0.8327, 0.4994, 0.5991], ["C", 0.0009, 0.8343, 0.5997], ["C", 0.004, 0.3336, 0.5993], ["Si", 0.1665, 0.6672, 0.5571], ["Si", 0.3329, 0.0001, 0.5578], ["Si", 0.1686, 0.1678, 0.5575], ["Si", 0.3347, 0.5, 0.5572], ["Si", 0.5006, 0.8336, 0.557], ["Si", 0.4997, 0.3339, 0.5579], ["Si", 0.6658, 0.6661, 0.557], ["Si", 0.8333, 0.9993, 0.5561], ["Si", 0.6657, 0.1669, 0.5568], ["Si", 0.8327, 0.5002, 0.5571], ["Si", 0.0006, 0.8333, 0.5573], ["Si", 0.0016, 0.3339, 0.5563], ["C", 0.1667, 0.5, 0.5431], ["C", 0.3333, 0.8333, 0.5431], ["C", 0.1667, 1.0, 0.5431], ["C", 0.3333, 0.3333, 0.5431], ["C", 0.5, 0.6667, 0.5431], ["C", 0.5, 0.1667, 0.5431], ["C", 0.6667, 0.5, 0.5431], ["C", 0.8333, 0.8333, 0.5431], ["C", 0.6667, 1.0, 0.5431], ["C", 0.8333, 0.3333, 0.5431], ["C", 0.0, 0.6667, 0.5431], ["C", 0.0, 0.1667, 0.5431], ["Si", 0.1667, 0.5, 0.5007], ["Si", 0.3333, 0.8333, 0.5007], ["Si", 0.1667, 1.0, 0.5007], ["Si", 0.3333, 0.3333, 0.5007], ["Si", 0.5, 0.6667, 0.5007], ["Si", 0.5, 0.1667, 0.5007], ["Si", 0.6667, 0.5, 0.5007], ["Si", 0.8333, 0.8333, 0.5007], ["Si", 0.6667, 1.0, 0.5007], ["Si", 0.8333, 0.3333, 0.5007], ["Si", 0.0, 0.6667, 0.5007], ["Si", 0.0, 0.1667, 0.5007], ["C", 0.1667, 0.6667, 0.4865], ["C", 0.3333, 0.0, 0.4865], ["C", 0.1667, 0.1667, 0.4865], ["C", 0.3333, 0.5, 0.4865], ["C", 0.5, 0.8333, 0.4865], ["C", 0.5, 0.3333, 0.4865], ["C", 0.6667, 0.6667, 0.4865], ["C", 0.8333, 0.0, 0.4865], ["C", 0.6667, 0.1667, 0.4865], ["C", 0.8333, 0.5, 0.4865], ["C", 0.0, 0.8333, 0.4865], ["C", 0.0, 0.3333, 0.4865], ["Si", 0.1667, 0.6667, 0.4443], ["Si", 0.3333, 0.0, 0.4443], ["Si", 0.1667, 0.1667, 0.4443], ["Si", 0.3333, 0.5, 0.4443], ["Si", 0.5, 0.8333, 0.4443], ["Si", 0.5, 0.3333, 0.4443], ["Si", 0.6667, 0.6667, 0.4443], ["Si", 0.8333, 0.0, 0.4443], ["Si", 0.6667, 0.1667, 0.4443], ["Si", 0.8333, 0.5, 0.4443], ["Si", 0.0, 0.8333, 0.4443], ["Si", 0.0, 0.3333, 0.4443], ["C", 1.0, 0.5, 0.4303], ["C", 0.1667, 0.8333, 0.4303], ["C", 0.0, 0.0, 0.4303], ["C", 0.1667, 0.3333, 0.4303], ["C", 0.3333, 0.6667, 0.4303], ["C", 0.3333, 0.1667, 0.4303], ["C", 0.5, 0.5, 0.4303], ["C", 0.6667, 0.8333, 0.4303], ["C", 0.5, 1.0, 0.4303], ["C", 0.6667, 0.3333, 0.4303], ["C", 0.8333, 0.6667, 0.4303], ["C", 0.8333, 0.1667, 0.4303], ["Si", 1.0, 0.5, 0.388], ["Si", 0.1667, 0.8333, 0.388], ["Si", 0.0, 0.0, 0.388], ["Si", 0.1667, 0.3333, 0.388], ["Si", 0.3333, 0.6667, 0.388], ["Si", 0.3333, 0.1667, 0.388], ["Si", 0.5, 0.5, 0.388], ["Si", 0.6667, 0.8333, 0.388], ["Si", 0.5, 1.0, 0.388], ["Si", 0.6667, 0.3333, 0.388], ["Si", 0.8333, 0.6667, 0.388], ["Si", 0.8333, 0.1667, 0.388], ["C", 0.1667, 0.6667, 0.3738], ["C", 0.3333, 0.0, 0.3738], ["C", 0.1667, 0.1667, 0.3738], ["C", 0.3333, 0.5, 0.3738], ["C", 0.5, 0.8333, 0.3738], ["C", 0.5, 0.3333, 0.3738], ["C", 0.6667, 0.6667, 0.3738], ["C", 0.8333, 0.0, 0.3738], ["C", 0.6667, 0.1667, 0.3738], ["C", 0.8333, 0.5, 0.3738], ["C", 0.0, 0.8333, 0.3738], ["C", 0.0, 0.3333, 0.3738], ["H", 0.1667, 0.6667, 0.3499], ["H", 0.3333, 0.0, 0.3499], ["H", 0.1667, 0.1667, 0.3499], ["H", 0.3333, 0.5, 0.3499], ["H", 0.5, 0.8333, 0.3499], ["H", 0.5, 0.3333, 0.3499], ["H", 0.6667, 0.6667, 0.3499], ["H", 0.8333, 0.0, 0.3499], ["H", 0.6667, 0.1667, 0.3499], ["H", 0.8333, 0.5, 0.3499], ["H", 0.0, 0.8333, 0.3499], ["H", 0.0, 0.3333, 0.3499], ["Si", 0.999, 0.5008, 0.0014], ["Si", 0.1678, 0.8374, 0.0052], ["Si", 0.9996, 0.0047, 0.0003], ["Si", 0.1698, 0.3367, 0.0006], ["Si", 0.331, 0.676, 0.9987], ["Si", 0.3345, 0.1691, 0.0003], ["Si", 0.498, 0.5053, 0.9988], ["Si", 0.6668, 0.8358, 0.9987], ["Si", 0.5041, 0.0048, 0.9986], ["Si", 0.6689, 0.3394, 0.0009], ["Si", 0.8346, 0.668, 0.9954], ["Si", 0.8366, 0.1707, 0.9995], ["C", 0.1638, 0.6682, 0.0156], ["C", 0.3379, 0.0038, 0.0142], ["C", 0.1677, 0.1689, 0.0146], ["C", 0.3325, 0.5065, 0.0136], ["C", 0.502, 0.8381, 0.0134], ["C", 0.4997, 0.3371, 0.0139], ["C", 0.6687, 0.6699, 0.0126], ["C", 0.833, 0.0026, 0.014], ["C", 0.669, 0.1704, 0.014], ["C", 0.8347, 0.5047, 0.0142], ["C", 0.9984, 0.8369, 0.0136], ["C", 0.002, 0.3354, 0.0145], ["Si", 0.1662, 0.6666, 0.0572], ["Si", 0.3345, 0.0006, 0.0567], ["Si", 0.1668, 0.1671, 0.0565], ["Si", 0.3335, 0.5016, 0.0558], ["Si", 0.5008, 0.8341, 0.0557], ["Si", 0.5, 0.3344, 0.0561], ["Si", 0.6674, 0.6672, 0.0552], ["Si", 0.8329, 0.0002, 0.0561], ["Si", 0.6672, 0.167, 0.0561], ["Si", 0.8333, 0.5013, 0.0561], ["Si", 0.999, 0.8333, 0.0562], ["Si", 0.0001, 0.3334, 0.0565], ["C", 0.1667, 0.5, 0.0703], ["C", 0.3333, 0.8333, 0.0703], ["C", 0.1667, 1.0, 0.0703], ["C", 0.3333, 0.3333, 0.0703], ["C", 0.5, 0.6667, 0.0703], ["C", 0.5, 0.1667, 0.0703], ["C", 0.6667, 0.5, 0.0703], ["C", 0.8333, 0.8333, 0.0703], ["C", 0.6667, 1.0, 0.0703], ["C", 0.8333, 0.3333, 0.0703], ["C", 0.0, 0.6667, 0.0703], ["C", 0.0, 0.1667, 0.0703], ["Si", 0.1667, 0.5, 0.1127], ["Si", 0.3333, 0.8333, 0.1127], ["Si", 0.1667, 1.0, 0.1127], ["Si", 0.3333, 0.3333, 0.1127], ["Si", 0.5, 0.6667, 0.1127], ["Si", 0.5, 0.1667, 0.1127], ["Si", 0.6667, 0.5, 0.1127], ["Si", 0.8333, 0.8333, 0.1127], ["Si", 0.6667, 1.0, 0.1127], ["Si", 0.8333, 0.3333, 0.1127], ["Si", 0.0, 0.6667, 0.1127], ["Si", 0.0, 0.1667, 0.1127], ["C", 0.1667, 0.6667, 0.1268], ["C", 0.3333, 0.0, 0.1268], ["C", 0.1667, 0.1667, 0.1268], ["C", 0.3333, 0.5, 0.1268], ["C", 0.5, 0.8333, 0.1268], ["C", 0.5, 0.3333, 0.1268], ["C", 0.6667, 0.6667, 0.1268], ["C", 0.8333, 0.0, 0.1268], ["C", 0.6667, 0.1667, 0.1268], ["C", 0.8333, 0.5, 0.1268], ["C", 0.0, 0.8333, 0.1268], ["C", 0.0, 0.3333, 0.1268], ["Si", 0.1667, 0.6667, 0.1691], ["Si", 0.3333, 0.0, 0.1691], ["Si", 0.1667, 0.1667, 0.1691], ["Si", 0.3333, 0.5, 0.1691], ["Si", 0.5, 0.8333, 0.1691], ["Si", 0.5, 0.3333, 0.1691], ["Si", 0.6667, 0.6667, 0.1691], ["Si", 0.8333, 0.0, 0.1691], ["Si", 0.6667, 0.1667, 0.1691], ["Si", 0.8333, 0.5, 0.1691], ["Si", 0.0, 0.8333, 0.1691], ["Si", 0.0, 0.3333, 0.1691], ["C", 1.0, 0.5, 0.183], ["C", 0.1667, 0.8333, 0.183], ["C", 0.0, 0.0, 0.183], ["C", 0.1667, 0.3333, 0.183], ["C", 0.3333, 0.6667, 0.183], ["C", 0.3333, 0.1667, 0.183], ["C", 0.5, 0.5, 0.183], ["C", 0.6667, 0.8333, 0.183], ["C", 0.5, 1.0, 0.183], ["C", 0.6667, 0.3333, 0.183], ["C", 0.8333, 0.6667, 0.183], ["C", 0.8333, 0.1667, 0.183], ["Si", 1.0, 0.5, 0.2254], ["Si", 0.1667, 0.8333, 0.2254], ["Si", 0.0, 0.0, 0.2254], ["Si", 0.1667, 0.3333, 0.2254], ["Si", 0.3333, 0.6667, 0.2254], ["Si", 0.3333, 0.1667, 0.2254], ["Si", 0.5, 0.5, 0.2254], ["Si", 0.6667, 0.8333, 0.2254], ["Si", 0.5, 1.0, 0.2254], ["Si", 0.6667, 0.3333, 0.2254], ["Si", 0.8333, 0.6667, 0.2254], ["Si", 0.8333, 0.1667, 0.2254], ["C", 0.1667, 0.6667, 0.2395], ["C", 0.3333, 0.0, 0.2395], ["C", 0.1667, 0.1667, 0.2395], ["C", 0.3333, 0.5, 0.2395], ["C", 0.5, 0.8333, 0.2395], ["C", 0.5, 0.3333, 0.2395], ["C", 0.6667, 0.6667, 0.2395], ["C", 0.8333, 0.0, 0.2395], ["C", 0.6667, 0.1667, 0.2395], ["C", 0.8333, 0.5, 0.2395], ["C", 0.0, 0.8333, 0.2395], ["C", 0.0, 0.3333, 0.2395], ["H", 0.1667, 0.6667, 0.2635], ["H", 0.3333, 0.0, 0.2635], ["H", 0.1667, 0.1667, 0.2635], ["H", 0.3333, 0.5, 0.2635], ["H", 0.5, 0.8333, 0.2635], ["H", 0.5, 0.3333, 0.2635], ["H", 0.6667, 0.6667, 0.2635], ["H", 0.8333, 0.0, 0.2635], ["H", 0.6667, 0.1667, 0.2635], ["H", 0.8333, 0.5, 0.2635], ["H", 0.0, 0.8333, 0.2635], ["H", 0.0, 0.3333, 0.2635], ["O", 0.0212, 0.2122, 0.8455], ["Hf", 0.3336, 0.7813, 0.7931], ["Hf", 0.2071, 0.7612, 0.8563], ["O", 0.673, 0.3423, 0.9645], ["Hf", 0.9319, 0.0754, 0.8106], ["O", 0.693, 0.8338, 0.6497], ["O", 0.5004, 0.9711, 0.7147], ["O", 0.5308, 0.7867, 0.7683], ["N", 0.8262, 0.0497, 0.7257], ["La", 0.0747, 0.7266, 0.9393], ["N", 0.1303, 0.0953, 0.7171], ["O", 0.0078, 0.4985, 0.9647], ["N", 0.5135, 0.515, 0.6553], ["O", 0.3766, 0.3933, 0.7044], ["La", 0.6084, 0.766, 0.8551], ["Hf", 0.1883, 0.1731, 0.9351], ["O", 0.4877, 0.1488, 0.8371], ["Hf", 0.3428, 0.836, 0.6786], ["O", 0.6982, 0.0426, 0.907], ["O", 0.2085, 0.9751, 0.8567], ["O", 0.0086, 0.0163, 0.6486], ["Hf", 0.1474, 0.566, 0.7411], ["O", 0.396, 0.7955, 0.837], ["Hf", 0.3755, 0.0221, 0.7413], ["O", 0.7372, 0.0199, 0.8395], ["O", 0.9874, 0.48, 0.6482], ["O", 0.6753, 0.85, 0.962], ["O", 0.705, 0.511, 0.8729], ["O", 0.1582, 0.3808, 0.7355], ["Hf", 0.3024, 0.0619, 0.814], ["O", 0.4129, 0.5258, 0.8346], ["La", 0.6204, 0.4947, 0.9253], ["O", 0.2536, 0.9333, 0.7054], ["O", 0.2292, 0.5621, 0.7853], ["O", 0.6529, 0.33, 0.6513], ["O", 0.1365, 0.973, 0.9156], ["Hf", 0.0078, 0.9022, 0.8788], ["O", 0.4983, 0.2387, 0.7252], ["O", 0.8212, 0.87, 0.8963], ["N", 0.0107, 0.1768, 0.9094], ["O", 0.6916, 0.6872, 0.8113], ["Hf", 0.2746, 0.2689, 0.74], ["Hf", 0.6164, 0.6494, 0.7699], ["N", 0.8854, 0.3553, 0.9026], ["Hf", 0.0207, 0.3549, 0.9352], ["O", 0.9961, 0.0112, 0.9633], ["Hf", 0.6753, 0.1869, 0.9386], ["Hf", 0.831, 0.9889, 0.9342], ["O", 0.6562, 0.3057, 0.786], ["O", 0.5131, 0.7244, 0.6963], ["O", 0.4595, 0.0051, 0.7864], ["O", 0.0975, 0.2262, 0.7807], ["Hf", 0.378, 0.6984, 0.9221], ["O", 0.3451, 0.6783, 0.6478], ["Hf", 0.8557, 0.1781, 0.8762], ["Hf", 0.9389, 0.2372, 0.7492], ["N", 0.3177, 0.7058, 0.9625], ["Hf", 0.3197, 0.5214, 0.6791], ["N", 0.4406, 0.4471, 0.7716], ["Hf", 0.9335, 0.9382, 0.7322], ["Hf", 0.5152, 0.3416, 0.6804], ["O", 0.933, 0.9168, 0.7775], ["Hf", 0.1365, 0.993, 0.6771], ["La", 0.9622, 0.6025, 0.6835], ["O", 0.1997, 0.5145, 0.9132], ["O", 0.2953, 0.2437, 0.8236], ["O", 0.0072, 0.7162, 0.8829], ["N", 0.1675, 0.8297, 0.6535], ["O", 0.5149, 0.0271, 0.962], ["O", 0.0967, 0.5523, 0.8553], ["N", 0.2124, 0.6248, 0.6993], ["N", 0.8531, 0.6686, 0.9579], ["Hf", 0.9332, 0.7484, 0.8041], ["O", 0.4878, 0.5052, 0.9631], ["O", 0.9388, 0.9, 0.8352], ["La", 0.3917, 0.0941, 0.8926], ["O", 0.8206, 0.658, 0.6492], ["O", 0.3326, 0.169, 0.6537], ["O", 0.782, 0.288, 0.8456], ["O", 0.2513, 0.7868, 0.7525], ["La", 0.5906, 0.4228, 0.8282], ["Hf", 0.6621, 0.1474, 0.8114], ["N", 0.1623, 0.8154, 0.8103], ["N", 0.3364, 0.2793, 0.9032], ["O", 0.9331, 0.8215, 0.6959], ["O", 0.2901, 0.1123, 0.7694], ["O", 0.3227, 0.1567, 0.9642], ["N", 0.8461, 0.1773, 0.9608], ["O", 0.4929, 0.9845, 0.6506], ["O", 0.6947, 0.5005, 0.7043], ["O", 0.4978, 0.6361, 0.8976], ["O", 0.7129, 0.7533, 0.7296], ["Hf", 0.8834, 0.4872, 0.8667], ["O", 0.1868, 0.3641, 0.651], ["La", 0.2457, 0.3892, 0.8745], ["Hf", 0.613, 0.8828, 0.728], ["Hf", 0.6915, 0.6955, 0.6796], ["N", 0.8163, 0.1455, 0.7859], ["O", 0.599, 0.2661, 0.9088], ["O", 0.7901, 0.6038, 0.7664], ["O", 0.3132, 0.8176, 0.8976], ["Hf", 0.7195, 0.412, 0.7464], ["Hf", 0.2838, 0.4104, 0.8006], ["N", 0.9172, 0.4255, 0.7388], ["O", 0.1664, 0.3228, 0.9636], ["O", 0.8639, 0.5667, 0.825]]}, "structure_after_r2scan": {"lattice_angstrom": [[9.228, 5.328, 0.0], [-9.228, 5.328, 0.0], [0.0, 0.0, 44.678]], "sites_fractional": [["Si", 0.9983, 0.4966, 0.6123], ["Si", 0.1649, 0.8288, 0.615], ["Si", 0.0022, 0.0012, 0.6126], ["Si", 0.1715, 0.3358, 0.6145], ["Si", 0.3347, 0.666, 0.6117], ["Si", 0.3335, 0.1648, 0.6153], ["Si", 0.5031, 0.5018, 0.6158], ["Si", 0.6682, 0.8305, 0.6137], ["Si", 0.4972, 0.9938, 0.6145], ["Si", 0.6663, 0.3339, 0.6146], ["Si", 0.8312, 0.6645, 0.6125], ["Si", 0.8343, 0.1661, 0.606], ["C", 0.1661, 0.6643, 0.599], ["C", 0.3329, 0.9988, 0.6003], ["C", 0.1697, 0.1685, 0.5999], ["C", 0.3363, 0.4997, 0.5994], ["C", 0.503, 0.8331, 0.5991], ["C", 0.4992, 0.3323, 0.6007], ["C", 0.666, 0.6652, 0.5989], ["C", 0.8334, 0.9988, 0.5991], ["C", 0.6655, 0.1652, 0.6006], ["C", 0.832, 0.4977, 0.599], ["C", 0.9997, 0.8322, 0.5995], ["C", 0.0027, 0.3314, 0.5989], ["Si", 0.1663, 0.6669, 0.5571], ["Si", 0.3326, 0.9995, 0.5579], ["Si", 0.1684, 0.1675, 0.5575], ["Si", 0.3346, 0.4996, 0.5574], ["Si", 0.5003, 0.8329, 0.5571], ["Si", 0.4995, 0.3336, 0.5579], ["Si", 0.6654, 0.6656, 0.5571], ["Si", 0.8331, 0.9991, 0.5562], ["Si", 0.6656, 0.1664, 0.5568], ["Si", 0.8326, 0.4999, 0.5571], ["Si", 0.0005, 0.833, 0.5574], ["Si", 0.0013, 0.3333, 0.5562], ["C", 0.1667, 0.5, 0.5431], ["C", 0.3333, 0.8333, 0.5431], ["C", 0.1667, 1.0, 0.5431], ["C", 0.3333, 0.3333, 0.5431], ["C", 0.5, 0.6667, 0.5431], ["C", 0.5, 0.1667, 0.5431], ["C", 0.6667, 0.5, 0.5431], ["C", 0.8333, 0.8333, 0.5431], ["C", 0.6667, 1.0, 0.5431], ["C", 0.8333, 0.3333, 0.5431], ["C", 0.0, 0.6667, 0.5431], ["C", 0.0, 0.1667, 0.5431], ["Si", 0.1667, 0.5, 0.5007], ["Si", 0.3333, 0.8333, 0.5007], ["Si", 0.1667, 1.0, 0.5007], ["Si", 0.3333, 0.3333, 0.5007], ["Si", 0.5, 0.6667, 0.5007], ["Si", 0.5, 0.1667, 0.5007], ["Si", 0.6667, 0.5, 0.5007], ["Si", 0.8333, 0.8333, 0.5007], ["Si", 0.6667, 1.0, 0.5007], ["Si", 0.8333, 0.3333, 0.5007], ["Si", 0.0, 0.6667, 0.5007], ["Si", 0.0, 0.1667, 0.5007], ["C", 0.1667, 0.6667, 0.4865], ["C", 0.3333, 0.0, 0.4865], ["C", 0.1667, 0.1667, 0.4865], ["C", 0.3333, 0.5, 0.4865], ["C", 0.5, 0.8333, 0.4865], ["C", 0.5, 0.3333, 0.4865], ["C", 0.6667, 0.6667, 0.4865], ["C", 0.8333, 0.0, 0.4865], ["C", 0.6667, 0.1667, 0.4865], ["C", 0.8333, 0.5, 0.4865], ["C", 0.0, 0.8333, 0.4865], ["C", 0.0, 0.3333, 0.4865], ["Si", 0.1667, 0.6667, 0.4443], ["Si", 0.3333, 0.0, 0.4443], ["Si", 0.1667, 0.1667, 0.4443], ["Si", 0.3333, 0.5, 0.4443], ["Si", 0.5, 0.8333, 0.4443], ["Si", 0.5, 0.3333, 0.4443], ["Si", 0.6667, 0.6667, 0.4443], ["Si", 0.8333, 0.0, 0.4443], ["Si", 0.6667, 0.1667, 0.4443], ["Si", 0.8333, 0.5, 0.4443], ["Si", 0.0, 0.8333, 0.4443], ["Si", 0.0, 0.3333, 0.4443], ["C", 1.0, 0.5, 0.4303], ["C", 0.1667, 0.8333, 0.4303], ["C", 0.0, 0.0, 0.4303], ["C", 0.1667, 0.3333, 0.4303], ["C", 0.3333, 0.6667, 0.4303], ["C", 0.3333, 0.1667, 0.4303], ["C", 0.5, 0.5, 0.4303], ["C", 0.6667, 0.8333, 0.4303], ["C", 0.5, 1.0, 0.4303], ["C", 0.6667, 0.3333, 0.4303], ["C", 0.8333, 0.6667, 0.4303], ["C", 0.8333, 0.1667, 0.4303], ["Si", 1.0, 0.5, 0.388], ["Si", 0.1667, 0.8333, 0.388], ["Si", 0.0, 0.0, 0.388], ["Si", 0.1667, 0.3333, 0.388], ["Si", 0.3333, 0.6667, 0.388], ["Si", 0.3333, 0.1667, 0.388], ["Si", 0.5, 0.5, 0.388], ["Si", 0.6667, 0.8333, 0.388], ["Si", 0.5, 1.0, 0.388], ["Si", 0.6667, 0.3333, 0.388], ["Si", 0.8333, 0.6667, 0.388], ["Si", 0.8333, 0.1667, 0.388], ["C", 0.1667, 0.6667, 0.3738], ["C", 0.3333, 0.0, 0.3738], ["C", 0.1667, 0.1667, 0.3738], ["C", 0.3333, 0.5, 0.3738], ["C", 0.5, 0.8333, 0.3738], ["C", 0.5, 0.3333, 0.3738], ["C", 0.6667, 0.6667, 0.3738], ["C", 0.8333, 0.0, 0.3738], ["C", 0.6667, 0.1667, 0.3738], ["C", 0.8333, 0.5, 0.3738], ["C", 0.0, 0.8333, 0.3738], ["C", 0.0, 0.3333, 0.3738], ["H", 0.1667, 0.6667, 0.3499], ["H", 0.3333, 0.0, 0.3499], ["H", 0.1667, 0.1667, 0.3499], ["H", 0.3333, 0.5, 0.3499], ["H", 0.5, 0.8333, 0.3499], ["H", 0.5, 0.3333, 0.3499], ["H", 0.6667, 0.6667, 0.3499], ["H", 0.8333, 0.0, 0.3499], ["H", 0.6667, 0.1667, 0.3499], ["H", 0.8333, 0.5, 0.3499], ["H", 0.0, 0.8333, 0.3499], ["H", 0.0, 0.3333, 0.3499], ["Si", 0.9951, 0.4961, 0.0012], ["Si", 0.168, 0.8348, 0.0092], ["Si", 0.9982, 0.0029, 0.9999], ["Si", 0.1679, 0.3341, 0.0004], ["Si", 0.3294, 0.6739, 0.9985], ["Si", 0.3318, 0.1669, 0.0001], ["Si", 0.4956, 0.5025, 0.9989], ["Si", 0.6642, 0.8323, 0.9989], ["Si", 0.5027, 0.0015, 0.9986], ["Si", 0.6657, 0.3357, 0.0007], ["Si", 0.8295, 0.6622, 0.9956], ["Si", 0.834, 0.1671, 0.9992], ["C", 0.1612, 0.6645, 0.0155], ["C", 0.3366, 0.0019, 0.0141], ["C", 0.1657, 0.1665, 0.0144], ["C", 0.3304, 0.5041, 0.0134], ["C", 0.5, 0.8353, 0.0134], ["C", 0.4976, 0.3344, 0.0137], ["C", 0.6666, 0.6671, 0.0127], ["C", 0.8314, 0.9992, 0.0138], ["C", 0.6669, 0.1678, 0.0138], ["C", 0.8318, 0.5008, 0.0142], ["C", 0.9985, 0.834, 0.0124], ["C", 0.0002, 0.3325, 0.0143], ["Si", 0.1656, 0.6652, 0.0576], ["Si", 0.3352, 0.0011, 0.0572], ["Si", 0.1664, 0.1672, 0.0563], ["Si", 0.3332, 0.5012, 0.0557], ["Si", 0.5007, 0.8336, 0.0557], ["Si", 0.4995, 0.334, 0.0559], ["Si", 0.6666, 0.6662, 0.0552], ["Si", 0.8328, 0.0002, 0.056], ["Si", 0.6672, 0.1665, 0.0559], ["Si", 0.8323, 0.5, 0.056], ["Si", 0.9985, 0.8326, 0.0566], ["Si", 0.9995, 0.3326, 0.0563], ["C", 0.1667, 0.5, 0.0703], ["C", 0.3333, 0.8333, 0.0703], ["C", 0.1667, 1.0, 0.0703], ["C", 0.3333, 0.3333, 0.0703], ["C", 0.5, 0.6667, 0.0703], ["C", 0.5, 0.1667, 0.0703], ["C", 0.6667, 0.5, 0.0703], ["C", 0.8333, 0.8333, 0.0703], ["C", 0.6667, 1.0, 0.0703], ["C", 0.8333, 0.3333, 0.0703], ["C", 0.0, 0.6667, 0.0703], ["C", 0.0, 0.1667, 0.0703], ["Si", 0.1667, 0.5, 0.1127], ["Si", 0.3333, 0.8333, 0.1127], ["Si", 0.1667, 1.0, 0.1127], ["Si", 0.3333, 0.3333, 0.1127], ["Si", 0.5, 0.6667, 0.1127], ["Si", 0.5, 0.1667, 0.1127], ["Si", 0.6667, 0.5, 0.1127], ["Si", 0.8333, 0.8333, 0.1127], ["Si", 0.6667, 1.0, 0.1127], ["Si", 0.8333, 0.3333, 0.1127], ["Si", 0.0, 0.6667, 0.1127], ["Si", 0.0, 0.1667, 0.1127], ["C", 0.1667, 0.6667, 0.1268], ["C", 0.3333, 0.0, 0.1268], ["C", 0.1667, 0.1667, 0.1268], ["C", 0.3333, 0.5, 0.1268], ["C", 0.5, 0.8333, 0.1268], ["C", 0.5, 0.3333, 0.1268], ["C", 0.6667, 0.6667, 0.1268], ["C", 0.8333, 0.0, 0.1268], ["C", 0.6667, 0.1667, 0.1268], ["C", 0.8333, 0.5, 0.1268], ["C", 0.0, 0.8333, 0.1268], ["C", 0.0, 0.3333, 0.1268], ["Si", 0.1667, 0.6667, 0.1691], ["Si", 0.3333, 0.0, 0.1691], ["Si", 0.1667, 0.1667, 0.1691], ["Si", 0.3333, 0.5, 0.1691], ["Si", 0.5, 0.8333, 0.1691], ["Si", 0.5, 0.3333, 0.1691], ["Si", 0.6667, 0.6667, 0.1691], ["Si", 0.8333, 0.0, 0.1691], ["Si", 0.6667, 0.1667, 0.1691], ["Si", 0.8333, 0.5, 0.1691], ["Si", 0.0, 0.8333, 0.1691], ["Si", 0.0, 0.3333, 0.1691], ["C", 1.0, 0.5, 0.183], ["C", 0.1667, 0.8333, 0.183], ["C", 0.0, 0.0, 0.183], ["C", 0.1667, 0.3333, 0.183], ["C", 0.3333, 0.6667, 0.183], ["C", 0.3333, 0.1667, 0.183], ["C", 0.5, 0.5, 0.183], ["C", 0.6667, 0.8333, 0.183], ["C", 0.5, 1.0, 0.183], ["C", 0.6667, 0.3333, 0.183], ["C", 0.8333, 0.6667, 0.183], ["C", 0.8333, 0.1667, 0.183], ["Si", 1.0, 0.5, 0.2254], ["Si", 0.1667, 0.8333, 0.2254], ["Si", 0.0, 0.0, 0.2254], ["Si", 0.1667, 0.3333, 0.2254], ["Si", 0.3333, 0.6667, 0.2254], ["Si", 0.3333, 0.1667, 0.2254], ["Si", 0.5, 0.5, 0.2254], ["Si", 0.6667, 0.8333, 0.2254], ["Si", 0.5, 1.0, 0.2254], ["Si", 0.6667, 0.3333, 0.2254], ["Si", 0.8333, 0.6667, 0.2254], ["Si", 0.8333, 0.1667, 0.2254], ["C", 0.1667, 0.6667, 0.2395], ["C", 0.3333, 0.0, 0.2395], ["C", 0.1667, 0.1667, 0.2395], ["C", 0.3333, 0.5, 0.2395], ["C", 0.5, 0.8333, 0.2395], ["C", 0.5, 0.3333, 0.2395], ["C", 0.6667, 0.6667, 0.2395], ["C", 0.8333, 0.0, 0.2395], ["C", 0.6667, 0.1667, 0.2395], ["C", 0.8333, 0.5, 0.2395], ["C", 0.0, 0.8333, 0.2395], ["C", 0.0, 0.3333, 0.2395], ["H", 0.1667, 0.6667, 0.2635], ["H", 0.3333, 0.0, 0.2635], ["H", 0.1667, 0.1667, 0.2635], ["H", 0.3333, 0.5, 0.2635], ["H", 0.5, 0.8333, 0.2635], ["H", 0.5, 0.3333, 0.2635], ["H", 0.6667, 0.6667, 0.2635], ["H", 0.8333, 0.0, 0.2635], ["H", 0.6667, 0.1667, 0.2635], ["H", 0.8333, 0.5, 0.2635], ["H", 0.0, 0.8333, 0.2635], ["H", 0.0, 0.3333, 0.2635], ["O", 0.0144, 0.2076, 0.8445], ["Hf", 0.3292, 0.7696, 0.7928], ["Hf", 0.1992, 0.7495, 0.8558], ["O", 0.6687, 0.3373, 0.9641], ["Hf", 0.927, 0.0675, 0.8105], ["O", 0.6888, 0.8286, 0.6498], ["O", 0.4957, 0.9595, 0.7145], ["O", 0.5253, 0.7746, 0.7684], ["N", 0.8188, 0.0346, 0.7254], ["La", 0.0619, 0.7218, 0.9396], ["N", 0.1217, 0.0867, 0.7168], ["O", 0.0029, 0.4938, 0.9646], ["N", 0.5097, 0.5079, 0.6552], ["O", 0.3724, 0.382, 0.7039], ["La", 0.6066, 0.7546, 0.8553], ["Hf", 0.1838, 0.1678, 0.9349], ["O", 0.4788, 0.1362, 0.8362], ["Hf", 0.3394, 0.8295, 0.6784], ["O", 0.6924, 0.034, 0.9069], ["O", 0.1982, 0.9632, 0.8559], ["O", 0.0059, 0.0106, 0.6484], ["Hf", 0.1405, 0.5544, 0.741], ["O", 0.3866, 0.7799, 0.8369], ["Hf", 0.3715, 0.0103, 0.7412], ["O", 0.7316, 0.0106, 0.8388], ["O", 0.9858, 0.4748, 0.6478], ["O", 0.6695, 0.8437, 0.9621], ["O", 0.696, 0.5044, 0.8727], ["O", 0.1562, 0.3745, 0.7338], ["Hf", 0.2933, 0.0486, 0.8132], ["O", 0.4065, 0.5119, 0.8344], ["La", 0.6038, 0.4803, 0.9244], ["O", 0.251, 0.9282, 0.7052], ["O", 0.2267, 0.5513, 0.7845], ["O", 0.6527, 0.3264, 0.651], ["O", 0.1326, 0.9676, 0.9152], ["Hf", 0.0017, 0.8932, 0.8788], ["O", 0.4964, 0.2285, 0.7247], ["O", 0.8158, 0.862, 0.8963], ["N", 0.0064, 0.1713, 0.9091], ["O", 0.6843, 0.6739, 0.811], ["Hf", 0.2695, 0.2585, 0.7395], ["Hf", 0.6109, 0.6374, 0.7697], ["N", 0.8781, 0.3467, 0.9026], ["Hf", 0.0154, 0.3497, 0.9353], ["O", 0.9928, 0.006, 0.9629], ["Hf", 0.6708, 0.182, 0.9385], ["Hf", 0.8241, 0.9807, 0.9343], ["O", 0.6519, 0.2957, 0.7857], ["O", 0.5061, 0.7126, 0.6962], ["O", 0.455, 0.9933, 0.786], ["O", 0.0918, 0.2174, 0.7792], ["Hf", 0.3711, 0.6953, 0.9223], ["O", 0.3412, 0.6709, 0.6481], ["Hf", 0.8481, 0.1691, 0.876], ["Hf", 0.9338, 0.2245, 0.748], ["N", 0.3087, 0.7056, 0.9627], ["Hf", 0.312, 0.5118, 0.6797], ["N", 0.4367, 0.4353, 0.7718], ["Hf", 0.928, 0.926, 0.7322], ["Hf", 0.5126, 0.3329, 0.6803], ["O", 0.9276, 0.9057, 0.7775], ["Hf", 0.1318, 0.9862, 0.6771], ["La", 0.9539, 0.5911, 0.6833], ["O", 0.1948, 0.5106, 0.9136], ["O", 0.2827, 0.2279, 0.8231], ["O", 0.9989, 0.7059, 0.8833], ["N", 0.1643, 0.8244, 0.6534], ["O", 0.5123, 0.0225, 0.962], ["O", 0.0869, 0.5409, 0.8554], ["N", 0.206, 0.618, 0.6993], ["N", 0.848, 0.6642, 0.958], ["Hf", 0.9252, 0.7366, 0.8041], ["O", 0.4845, 0.5035, 0.9631], ["O", 0.9288, 0.8879, 0.8354], ["La", 0.3841, 0.0843, 0.8914], ["O", 0.8172, 0.6534, 0.6489], ["O", 0.3301, 0.1637, 0.6534], ["O", 0.7726, 0.2779, 0.8456], ["O", 0.2448, 0.7769, 0.7524], ["La", 0.5817, 0.4083, 0.8281], ["Hf", 0.6577, 0.1369, 0.8111], ["N", 0.1558, 0.8022, 0.8102], ["N", 0.3324, 0.2754, 0.9031], ["O", 0.9305, 0.8129, 0.6957], ["O", 0.2842, 0.0999, 0.7687], ["O", 0.3186, 0.1506, 0.9641], ["N", 0.8417, 0.171, 0.9605], ["O", 0.4892, 0.9791, 0.6505], ["O", 0.6912, 0.4925, 0.7037], ["O", 0.4917, 0.6328, 0.898], ["O", 0.7068, 0.7413, 0.7292], ["Hf", 0.8744, 0.4777, 0.8669], ["O", 0.1831, 0.3575, 0.6507], ["La", 0.2359, 0.3824, 0.8744], ["Hf", 0.6066, 0.8701, 0.728], ["Hf", 0.6865, 0.6882, 0.6792], ["N", 0.8126, 0.1365, 0.7849], ["O", 0.591, 0.2546, 0.9081], ["O", 0.7872, 0.5945, 0.766], ["O", 0.3082, 0.8131, 0.8972], ["Hf", 0.7145, 0.4014, 0.7462], ["Hf", 0.2777, 0.3977, 0.8004], ["N", 0.9109, 0.4139, 0.7377], ["O", 0.1632, 0.3186, 0.9634], ["O", 0.8555, 0.5548, 0.825]]}, "definitions": "The barrier for holes is the channel's valence edge less the insulator's, and that for electrons is the insulator's conduction edge less the channel's. By our own rule, the glass's valence edge passes over one filled level for every 20 anions, which in oxides usually puts it 0.2 to 0.7 eV under the highest, and with nitrogen can put it further. Its conduction edge passes over up to as many empty levels that are spread over fewer than ten atoms.", "run_times": ["r²SCAN and HSE06 on the channel's crystal (8 atoms): 8 s on 16 vCPUs (Intel Xeon).", "melt, quench and vibrations of the glass with PET-MAD, 6 runs (98 atoms): 1,783 to 2,175 s each on 4 vCPUs (AMD EPYC).", "r²SCAN relaxation of the glass in the DFT code, 6 runs (98 atoms): 280 to 659 s each on 16 vCPUs (AMD EPYC, Intel Xeon).", "levels of the glass in the DFT code, once with HSE06 and twice with dielectric-dependent PBE0, 6 runs (98 atoms): 668 to 1,405 s each on 16 vCPUs (AMD EPYC, Intel Xeon).", "melt and quench of the insulator on the channel with PET-MAD, 10 runs (274 atoms): 1,277 to 2,899 s each on 16 vCPUs (AMD EPYC).", "r²SCAN relaxation of the stack in the DFT code, 10 runs (370 atoms): 274 to 670 s each on 16 vCPUs (AMD EPYC, Intel Xeon)."]}